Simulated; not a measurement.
{"formula": "NaCl", "space_group": "Fm-3m", "property": "the electronic and static permittivities, Born charges and optical vibrations at Γ", "method": {"name": "the dielectric response, starting from the crystal as relaxed in HSE06", "program": "our DFT code", "run_in": "HSE06", "as_run": ["Our DFT code calculated the response to a field and the vibrations at Γ by perturbation theory in HSE06, for the relaxed crystal."], "by_quantity": ["birefringence: HSE06, of the electrons alone, at long wavelengths; in size", "refractive index: HSE06, of the electrons alone, at long wavelengths"], "in_general": "Perturbation theory gives the electronic permittivity and, except in most magnets, the Born charges. Where it can't take the ground state's functional, another stands in. Harmonic vibrations give the ions' part. Against measurements, r²SCAN's electronic permittivity was typically 5% off (HSE06's 2%), at worst 31% high or 66% low, and the top frequency 3%. Across 120 crystals, r²SCAN's static permittivity was typically 4% off below 20, and 21% above. Our DFT code gives the electrons' response and force constants. A repeat uses VASP. Our own scripts take slopes where runs give only forces or Berry phases, impose symmetry and sum rules, find the modes, and apply Gonze and Lee's formulas."}, "notes": ["Our DFT code calculated the response to a field and the vibrations at Γ by perturbation theory in HSE06, for the relaxed crystal."], "values": {"electronic_permittivity": 2.38, "static_permittivity": 6.2, "refractive_index": 1.541, "birefringence": 0, "lowest_optical_vibration_at_Γ_in_cm⁻¹": 157, "highest_vibration_at_Γ_without_the_longitudinal_shift_in_cm⁻¹": 157, "highest_vibration_at_Γ_with_the_longitudinal_shift_in_cm⁻¹": 254}, "structure": {"cell": {"a": 5.654}, "sites": [["Na", "4a", 0, 0, 0], ["Cl", "4b", 0.5, 0.5, 0.5]], "relaxed_in": "HSE06", "starting_structure": "a measured one from the Crystallography Open Database"}, "notes_on_the_results": {"notes": ["Electronic permittivity ε∞, with the ions held: 2.38. Well below the gap and above the vibrations, the mean gives a refractive index of 1.541.", "Born charges in e, as means over directions: Na +1.10, Cl −1.10.", "Static permittivity, with the ions free and the cell held: 6.21. The ions' part comes from the vibration at 157 cm⁻¹, whose kinetic energy is 61% Na and 39% Cl.", "Optical vibrations at Γ, without the longitudinal shift, in cm⁻¹: 157* (×3). Those marked * are infrared-active. With the field that a long polar wave brings, the highest frequency in any direction is 254 cm⁻¹."]}, "run_times": {"this_calculation": ["Our DFT code, HSE06 DFPT Γ-point phonons with their ground state (2 atoms, 6×6×6 k-mesh): 12 s on 16 vCPUs (Intel Xeon).", "Our DFT code, HSE06 single point (2 atoms, 4×4×4 k-mesh): 2 s on 16 vCPUs (Intel Xeon).", "Our DFT code, HSE06 DFPT permittivity and Born charges with their ground state (2 atoms, 4×4×4 k-mesh, 4×4×4 k-mesh for the field's response in a reduced basis, 3×3×3 k-mesh for the exact exchange in that response): 11 s on 16 vCPUs (Intel Xeon).", "Together these used 6.7 vCPU-minutes."]}}